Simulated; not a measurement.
{"formula": "BaB4O7", "space_group": "Pmn2_1", "property": "band gap", "method": {"name": "HSE06, without phonons or spin–orbit coupling, but for the values that name the coupling", "program": "dft"}, "notes": ["HSE06's band edges were sought on its k-mesh, at points where the ground state's bands lie at or near their edges, and where its own levels pointed to a narrower gap. So a place that symmetry doesn't fix is usually taken from those bands, and is only rough.", "Coordinates of k are in the reciprocal axes of the conventional cell."], "values": {"band_gap_eV": 8.73, "gap_type": "indirect", "valence_top_at": "near k = (0, 0.17, 0.43)", "conduction_bottom_at": "Γ", "least_direct_gap_eV": 9.1, "least_direct_gap_at": "near k = (0, 0.26, 0.21)", "band_gap_with_spin_orbit_eV": 8.73}, "structure": {"cell": {"a": 10.951, "b": 4.52, "c": 4.301}, "sites": [["Ba", "2a", 0, 0.2199, 0], ["B", "4b", 0.1232, 0.6752, 0.4689], ["B", "4b", 0.2481, 0.8219, -0.0026], ["O", "2a", 0, 0.7529, 0.5701], ["O", "4b", 0.1377, 0.7347, 0.1404], ["O", "4b", 0.1482, 0.3656, 0.5344], ["O", "4b", 0.2174, 0.8766, 0.6441]], "relaxed_in": "r²SCAN", "starting_structure": "a calculated one from the Alexandria database"}, "ground_state": {"method": "r²SCAN", "program": "dft", "energy_above_hull_meV_per_atom": 0, "band_gap_eV": 7.54, "magnetic_order": "none"}, "notes_on_the_results": {"notes": ["Spin–orbit coupling doesn't change the gap in r²SCAN on this structure, and so is taken not to change HSE06's."], "on_the_method": {"known_error": "In our tests on 19 crystals other than halides to which it gave over 6 eV, HSE06 missed the measured gap, mostly an edge of absorption, by 0.65 eV on average, and was usually too narrow."}}, "run_times": {"this_property": ["HSE06 single point with band energies (24 atoms, 24 k-points, bands at 8 k-points): 34 s on 16 vCPUs (AMD EPYC).", "r²SCAN+SOC single point with band energies (24 atoms, 48 k-points, with a search for the band edges over many further k-points): 58 s on 16 vCPUs (AMD EPYC).", "Together these used 25 vCPU-minutes.", "Of these, the runs added for a study of the band edges with spin–orbit coupling (methods run: r²SCAN+SOC) used 15 vCPU-minutes.", "A calculation may also rest on runs that weren't added for it."]}}